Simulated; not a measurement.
{"formula": "YNi2GeP", "space_group": "I4mm", "property": "relaxed structure and formation energy", "method": {"name": "r²SCAN", "program": "dft", "known_error": "On compounds other than oxides and halides in our tests, it missed measured formation enthalpies by 0.06 eV per atom and volumes by 1.6% on average. Its competing phases and elements may have used one too. Put on one zero, their energies agreed within 0.13 meV per atom in nine of ten, but about one magnetic run in fifty ended in another state."}, "notes": ["A learned potential took the relaxation's first steps, and DFT finished it. No distortion of lower symmetry was looked for, except any that an order of spins or orbitals brings, so the crystal may be unstable against one.", "The hull is built from a list of measured and predicted phases of these elements, in the same method. Most of those were relaxed by a learned potential and then loosely by DFT, which in a few left the potential's cell as it was.", "In our tests the cohesive energies of 22 transition metals missed by 0.4 eV per atom on average, and a compound carries its elements' errors in proportion.", "The states at the Fermi level are averaged over about 0.1 eV.", "Our list of phases has no other structure of this formula, so none was compared."], "values": {"formation_energy_eV_per_atom": -0.918, "energy_above_hull_meV_per_atom": 4, "cohesive_energy_eV_per_atom": 5.06, "band_gap_eV": 0.0, "states_at_fermi_level_per_eV_per_atom": 0.42, "unenhanced_sommerfeld_coefficient_mJ_per_K2_per_mol_of_atoms": 0.99, "density_g_per_cm3": 6.92, "volume_Å3_per_atom": 14.87, "magnetic_order": "none", "dimensions_of_bonding": 3, "is_polar": true, "nearest_neighbours_Å": {"Ni–P": 2.25, "Ni–Ge": 2.35, "Y–Ge": 3.03}, "neighbours": {"Y": "4 Ge at 3.03 Å, 4 P at 3.04 Å and 8 Ni (4 at 3.04 and 4 at 3.18 Å) [1 more P at 3.59 Å]", "Ni": "2 P at 2.25 Å, 2 Ge at 2.35 Å, 4 Ni at 2.78 Å and 4 Y (2 at 3.04 and 2 at 3.18 Å)", "Ge": "4 Ni at 2.35 Å, 1 P at 2.44 Å and 4 Y at 3.03 Å [1 more Y at 3.60 Å]", "P": "4 Ni at 2.25 Å, 1 Ge at 2.44 Å and 4 Y at 3.04 Å"}, "shortest_distances_of_other_pairs_Å": {"Y–Y": 3.93, "Ge–Ge": 3.93}, "lowest_mixture_of_other_formulas": [{"formula": "Y6Ni20P13", "space_group": "P-6", "share_of_atoms": 0.39, "formation_energy_eV_per_atom": -0.968, "structure_is_from": "the Materials Project"}, {"formula": "YNi2Ge2", "space_group": "I4/mmm", "share_of_atoms": 0.35, "formation_energy_eV_per_atom": -0.717, "structure_is_from": "the Materials Project"}, {"formula": "YP", "space_group": "Fm-3m", "share_of_atoms": 0.14, "formation_energy_eV_per_atom": -1.872, "structure_is_from": "the Materials Project"}, {"formula": "NiGe", "space_group": "Pnma", "share_of_atoms": 0.12, "formation_energy_eV_per_atom": -0.263, "structure_is_from": "the Materials Project"}], "energy_above_that_mixture_meV_per_atom": 4}, "structure": {"cell": {"a": 3.931, "c": 9.623}, "sites": [["Y", "2a", 0, 0, 0], ["Ni", "4b", 0, 0.5, 0.2409], ["Ge", "2a", 0, 0, 0.3738], ["P", "2a", 0, 0, 0.6272]], "relaxed_in": "r²SCAN", "before_relaxation": {"source": "a calculated one from the Open Quantum Materials Database", "space_group": "I4mm", "cell": {"a": 3.954, "c": 9.692}, "sites": [["Y", "2a", 0, 0, 0], ["Ni", "4b", 0, 0.5, 0.2407], ["Ge", "2a", 0, 0, 0.3751], ["P", "2a", 0, 0, 0.6267]]}}, "notes_on_the_results": {"notes": ["Through its 4 P, Y shares edges with 4 Y, and corners with 4 Y (Y–P–Y 132°). That count leaves out Ni and Ge.", "The formation energy is relative to hcp Y (ferromagnetic in r²SCAN, unlike the real metal; the moments lower that metal by about 40 meV per Y atom), ferromagnetic fcc Ni, diamond Ge and black P (measured enthalpies usually start from red P or else from white P, which lies higher).", "The relaxed crystal is itself among the listed phases, one built by analogy with a form of LaNi₂GeP.", "No lower state came from starting with parallel or opposed spins."]}, "run_times": {"relaxation_and_ground_state": ["The learned potential PET-OMat, first guess at the structure, which DFT may not use (5 atoms): 11 s on 4 vCPUs (AMD EPYC).", "r²SCAN single point, 11 runs: from 7 s (5 atoms, 512 k-points, light settings) to 31 s (10 atoms, 256 k-points, spin-polarised, light settings) on 4 vCPUs (AMD EPYC), summing to 3.2 min.", "r²SCAN relaxation (5 atoms, 512 k-points, 5 steps): 16 s on 4 vCPUs (AMD EPYC).", "r²SCAN single point with band energies (5 atoms, 576 k-points, bands at 284 k-points): 16 s on 4 vCPUs (AMD EPYC).", "Together these used 16 vCPU-minutes."]}}